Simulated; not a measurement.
{"formula": "MgPtSi", "space_group": "Pnma", "property": "orbital make-up of the electronic states", "method": {"name": "r²SCAN, with Löwdin's projections of the states", "program": "our DFT code", "known_error": "In our tests on 61 crystals, our DFT code and VASP agreed within 0.05 eV on a centre and 1 point on a share nine times in ten, but another choice of orbitals often changes a share by 10 to 60% of itself, and typically moves a centre by 0.1 eV, or by 0.3 for an early metal's d and 0.7 for a metal's p."}, "notes": ["Our DFT code projects the states on free atoms' orbitals, made orthogonal by Löwdin's method, and our own script averages over energy, so counts and shares are approximate.", "A shell's centre is the mean energy of the middle 80% of its filled states, over all its element's atoms, and its marks are the means around their 10% and 90% points. Its count includes its share of the bonds, so a formally empty shell has one too.", "Energies are from the Fermi level, and states are counted down to −12 eV, or −17 for Si 3p. A shell may have gaps between its marks, so its centre is a mean and needn't be a level. Weight in a distant band can pull a mark far out, and the centre too.", "Densities of states are of both spins, and are converged to about 5%, except beside narrow peaks and in dips. Those at the Fermi level are averaged over about 0.1 eV, so beside a steep edge they take in its tail.", "The rest of the states lies in shells that aren't named, such as most elements' outer s, or in no orbital, as between the atoms. Most metals' empty p shells aren't projected on, so their neighbours' counts and shares take in part of that weight.", "These states are calculated without spin–orbit coupling, which would split Pt 5d.", "The remaining notes are on the crystal's structure and ground state.", "A crystal with this formula and space group has been made, but this one began from another, predicted structure, and needn't have the same arrangement of atoms."], "values": {"filled_shells": {"Pt 5d": {"electrons_per_atom": 9.1, "centre_eV": -4.53, "lower_mark_eV": -6.3, "upper_mark_eV": -2.6}, "Si 3p": {"electrons_per_atom": 3.2, "centre_eV": -4.34, "lower_mark_eV": -7.6, "upper_mark_eV": -0.8}}, "states_at_the_fermi_level_per_eV_per_atom": 0.28, "mean_states_per_eV_per_atom_in_ranges_from_the_fermi_level": {"−1.5 to 0 eV": 0.33, "−0.3 to 0 eV": 0.28, "0 to 0.3 eV": 0.28, "0 to 1.5 eV": 0.27}, "shares_at_the_fermi_level_percent": {"Si 3p": 46, "Pt 5d": 21, "the rest": 33}, "states_at_the_fermi_level_per_eV_per_atom_of_its_element": {"Pt 5d": 0.18, "Si 3p": 0.38}}, "structure": {"cell": {"a": 6.422, "b": 4.005, "c": 7.459}, "sites": [["Mg", "4c", 0.0275, 0.25, 0.167], ["Pt", "4c", 0.2868, 0.25, 0.8648], ["Si", "4c", 0.1573, 0.25, 0.5554]], "relaxed_in": "r²SCAN", "starting_structure": "a calculated one from the Alexandria database"}, "ground_state": {"method": "r²SCAN", "program": "our DFT code", "energy_above_hull_meV_per_atom": 5, "magnetic_order": "none"}, "notes_on_the_results": {"notes": ["Within 1.5 eV of the Fermi level the density of states, per eV and atom and averaged over about 0.1 eV, is highest (0.39) at the lower end of that range. Within 1.5 eV of the Fermi level it is lowest (0.22) at +1.00 eV."]}, "run_times": {"this_property": ["Our DFT code, r²SCAN single point with density of states (12 atoms, 270 k-points, 1,440-point k-mesh for the density of states): 24 s on 16 vCPUs (AMD EPYC)."]}}